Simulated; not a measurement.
{"formula": "Na3Cr3TiS8", "space_group": "R-3m", "property": "a calculation that gave no result", "of": {"calculation": "magnetocrystalline anisotropy", "settings": {"functional": "r2SCAN", "self-consistent": false}}, "method": {"name": "magnetocrystalline anisotropy, for the crystal as relaxed in r²SCAN", "program": "dft"}, "notes": ["The remaining notes are on the crystal's structure and ground state.", "r²SCAN can choose the wrong magnetic order, or give one to a crystal that really has none."], "caution": "The crystal's structure or ground state is in some doubt; see the notes after the results.", "structure": {"cell": {"a": 7.026, "c": 19.857}, "sites": [["Na", "9d", 0.5, 0, 0.5], ["Cr", "9e", 0.5, 0, 0], ["Ti", "3a", 0, 0, 0], ["S", "6c", 0, 0, 0.2668], ["S", "18h", 0.1652, 0.8348, 0.599]], "relaxed_in": "r²SCAN", "starting_structure": "a calculated one from the Alexandria database"}, "ground_state": {"method": "r²SCAN", "program": "dft", "energy_above_hull_meV_per_atom": 7, "magnetic_order": "antiferromagnetic"}, "notes_on_the_results": {"notes": ["The anisotropy is not settled, since the spins' response to spin–orbit coupling comes out unstable. An unstable response may be the method's fault, or the calculated collinear order may be no minimum.", "The remaining notes are on the crystal's structure and ground state.", "In its magnetic order, a distortion strains the crystal by up to 0.2% and shifts atoms by up to 0.02 Å, which is averaged out in the structure that is given.", "Without a U, the gap in r²SCAN of a compound with moments on an open d shell can be several times too narrow."]}, "run_times": {"this_calculation": ["r²SCAN single point with force-theorem magnetic anisotropy, stopped by an error, 3 runs (30 atoms, 18 k-points, spin-polarised): 2.1 to 4.4 min each on 16 vCPUs (Intel Xeon), summing to 9.4 min."]}}